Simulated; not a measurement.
{"reaction": "ReO3(OiPr) → ReO3H + Me2CO", "what": "β-Hydride elimination from OiPr in isopropoxotrioxorhenium, in the gas", "ligands": {"OiPr": "isopropoxo"}, "about": "Each species is calculated as one uncharged molecule in vacuum, in its lowest form found, whatever its form in a real solid, liquid or vapour. Molecules are chosen to fill series, and some have never been made.", "series": ["β-Hydride elimination from X in ReO3X, in the gas"], "method": {"program": "The DFT code, in Gaussian basis sets, with all electrons and scalar relativity (X2C).", "structures": "Shapes, conformers and spins were searched with the learned potential OrbMol-v2. The lowest few of each spin were then relaxed in PBE0-D3(BJ), which also gave the harmonic vibrations. That used x2c-TZVPPall on C and H, and the energies' basis on other atoms.", "energies": "Single points on those structures, each with a search for lower electronic states, in x2c-TZVPPall (quadruple zeta from K on) with added diffuse functions, and with no counterpoise correction. Open shells are unrestricted, and so is a singlet where that lowers it. Each species has the spin that is lowest in ωB97M-V, which is the main method. ωB97M(2) is a double hybrid.", "CCSD(T)": "On restricted Hartree–Fock orbitals, in x2c-TZVPPall, plus MP2's change on going to x2c-QZVPPall with added diffuse functions. Hf to Hg instead have cc-pwCVTZ-PP and cc-pwCVQZ-PP, with core potentials. The valence is correlated, with any shells just under it, and the rest is frozen. It isn't extrapolated to a complete basis.", "thermal_terms": "An ideal gas at 1 bar, of rigid rotors with PBE0-D3(BJ)'s unscaled harmonic vibrations. The entropy of modes under about 100 cm⁻¹ is damped by Grimme's formula. Only one conformer counts, so entropies and free energies of floppy molecules are rough. All the methods share these terms, and the spin–orbit shift.", "charges_and_bond_orders": "Intrinsic charges and spin populations come from the DFT code's own form of intrinsic atomic orbitals, and bond orders are Wiberg–Mayer indices in similar orbitals.", "spin_orbit_coupling": "Its shift is that of self-consistent two-component PBE0, in a triple-zeta basis with spin–orbit core potentials on heavy atoms. A light degenerate radical has its first-order lowering instead, and a free F, Cl or Br atom has its hydride's shift plus that lowering (an atom's from the DFT code's built-in PBE atom)."}, "check_against_measurements": "This kind of step is unchecked, as the check had no such case. On 16 measured enthalpies of reductive elimination (of H2, CH4, SiH4 or a halogen, mostly from groups 13 and 14), ωB97M-V is off by a mean of 11 kJ/mol (3.7%), and passes the marks that were set beforehand.", "check_of_the_search": "Of 139 random reactions that were searched again, with 2.5 times the effort and other random starts, 0 of 263 species and 2 of 32 saddles came out over 4 kJ/mol lower. The largest fall in a barrier was 41 kJ/mol (13%). The reaction enthalpies moved by a mean of 0.1 kJ/mol (0.04%). That leaves out 1 whose repeat hadn't ended.", "products_less_reactants": {"enthalpy_at_298_K_kJ_per_mol": {"ωB97M-V": 118.3, "PBE0-D3(BJ)": 134.9, "r²SCAN-D4": 143.4, "ωB97M(2)": 128.2, "CCSD(T)": 128.0}, "agreement": "The 5 values agree on its sign. They span 25 kJ/mol, or 21% of ωB97M-V's.", "its_parts_kJ_per_mol": {"ωB97M-V electronic energy": 136.5, "spin–orbit shift": -1.1, "PBE0-D3(BJ) zero-point energy": -19.6, "heating to 298 K": 2.5}, "PBE0-D3(BJ)_entropy_at_298_K_J_per_mol_K": 173, "ωB97M-V_Gibbs_energy_at_1_bar_kJ_per_mol": {"298 K": 67, "500 K": 31, "700 K": -5}, "D3(BJ)_dispersion's_part_of_PBE0's_value_kJ_per_mol": 14.2}, "barrier": {"path": "One step, in the reactant's spin, in which a hydrogen moves from the ligand's β carbon to the centre, through a four-membered ring. No other mechanism was searched, and one may be faster.", "search": "It's the lowest found in 16 tries with the learned potential OrbMol-v2, refined in PBE0-D3(BJ). Only the potential's own saddle, which lies close by, was followed downhill to both sides.", "check_against_measurements": "This reaction counts as unchecked, as the check had too few cases like it. A check on 9 measured activation energies (of β-hydride elimination from alkyls of B, Al and Ga, and of the decay of SiH4, Si2H6 and GeH4) missed its marks, as only 5 gave a saddle in PBE0. With ωB97M-V added for such saddles, 9 of the same cases give one, and ωB97M-V is off by a mean of 10 kJ/mol (6.3%), and most on Si2H6, whose saddle lies under its products. Its changes between like molecules are 83% off, and too few are clear for a verdict.", "from_the_separate_reactants_to_the_saddle_without_tunnelling": {"enthalpy_at_298_K_kJ_per_mol": {"ωB97M-V": 209.9, "PBE0-D3(BJ)": 205.9, "r²SCAN-D4": 199.7, "ωB97M(2)": 204.6, "CCSD(T)": 209.4}, "agreement": "The 5 values agree on its sign. They span 10 kJ/mol, or 5% of ωB97M-V's.", "its_parts_kJ_per_mol": {"ωB97M-V electronic energy": 225.3, "spin–orbit shift": 0.1, "PBE0-D3(BJ) zero-point energy": -14.7, "heating to 298 K": -0.8}, "PBE0-D3(BJ)_entropy_at_298_K_J_per_mol_K": -12, "ωB97M-V_Gibbs_energy_at_1_bar_kJ_per_mol": {"298 K": 214, "500 K": 216, "700 K": 217}, "D3(BJ)_dispersion's_part_of_PBE0's_value_kJ_per_mol": -0.4}, "saddle_in_PBE0-D3(BJ)": {"imaginary_wavenumber_cm⁻¹": 435, "breaking": [{"bond": "C–H", "length_Å": 1.638, "order": 0.29}, {"bond": "Re–O", "length_Å": 2.135, "order": 0.33}], "forming": [{"bond": "Re–H", "length_Å": 1.77, "order": 0.42}], "moving_hydrogen's_intrinsic_charge_e": -0.16, "centre's_intrinsic_charge_e": 1.94, "atoms_Å": "Re 0.000 0.000 0.000; O -0.592 1.575 -0.199; O -0.797 -0.578 1.387; O -0.475 -1.061 -1.232; C 3.180 1.253 0.705; C 2.562 0.172 -0.130; C 3.302 -1.128 -0.223; O 1.772 0.502 -1.081; H 4.063 1.594 0.153; H 2.502 2.095 0.817; H 3.509 0.887 1.676; H 1.447 -0.313 0.969; H 2.705 -1.881 -0.732; H 3.632 -1.486 0.751; H 4.191 -0.927 -0.830"}}, "rates": {"method": "Transition-state theory for this one path, with no tunnelling or recrossing. It's capped where the step or its reverse would outrun the collisions of hard spheres 5 Å across. It's the forward rate alone, in the high-pressure limit, so a small molecule at a reactor's pressure can be far slower, and a surface far faster. The rates aren't checked against measurements, and an error of 10 kJ/mol changes one 8-fold at 300 °C. The methods share their entropies, whose error can be tenfold too, and isn't in the spread.", "200 °C": {"log10_of_the_rate_per_s": {"ωB97M-V": -10.8, "PBE0-D3(BJ)": -10.3, "r²SCAN-D4": -9.6, "ωB97M(2)": -10.2, "CCSD(T)": -10.7}, "spread_across_methods_in_powers_of_ten": 1.1, "in_ωB97M-V": {"set_by": "the saddle", "ΔH_kJ_per_mol": 210, "log10_of_the_prefactor_of_exp(−ΔH/RT)_per_s": 12.4}}, "300 °C": {"log10_of_the_rate_per_s": {"ωB97M-V": -6.6, "PBE0-D3(BJ)": -6.3, "r²SCAN-D4": -5.7, "ωB97M(2)": -6.1, "CCSD(T)": -6.6}, "spread_across_methods_in_powers_of_ten": 0.9, "in_ωB97M-V": {"set_by": "the saddle", "ΔH_kJ_per_mol": 210, "log10_of_the_prefactor_of_exp(−ΔH/RT)_per_s": 12.5}}, "400 °C": {"log10_of_the_rate_per_s": {"ωB97M-V": -3.7, "PBE0-D3(BJ)": -3.4, "r²SCAN-D4": -2.9, "ωB97M(2)": -3.3, "CCSD(T)": -3.7}, "spread_across_methods_in_powers_of_ten": 0.8, "in_ωB97M-V": {"set_by": "the saddle", "ΔH_kJ_per_mol": 209, "log10_of_the_prefactor_of_exp(−ΔH/RT)_per_s": 12.5}}}, "species": [{"species": "ReO3(OiPr)", "name": "isopropoxotrioxorhenium", "formula": "C3H7O4Re", "spin": "singlet", "starts_relaxed": {"by the learned potential": 24, "by DFT, until clearly higher": 3}, "in_PBE0-D3(BJ)": {"bonds_to_the_centre": [{"ligand": "O", "count": 3, "distances_Å": {"Re–O": 1.691}, "bond_order": 1.59, "relaxed_force_constant_N_per_m": 916, "ligand's_intrinsic_charge_e": -0.59}, {"ligand": "OiPr", "count": 1, "distances_Å": {"Re–O": 1.832}, "bond_order": 0.86, "relaxed_force_constant_N_per_m": 484, "ligand's_intrinsic_charge_e": -0.27}], "angles_degrees": {"O–Re–O": [108, 109, 110]}, "centre's_charge_e": {"intrinsic": 2.09, "Bader": 2.94}, "dipole_moment_D": 4.86, "highest_filled_level_eV": -9.34, "orbital_gap_eV": 6.86, "zero_point_energy_kJ_per_mol": 285.0, "entropy_at_298_K_J_per_mol_K": 416, "strongest_harmonic_infrared_bands_[cm⁻¹,km/mol]": [[871, 45], [981, 230], [1020, 390], [1066, 47], [1134, 148]], "atoms_Å": "Re 0.000 0.000 0.000; O 0.341 1.460 -0.783; O 0.385 -1.308 -1.004; O -1.646 -0.079 0.388; C 2.458 -1.964 1.816; C 1.343 -1.149 2.424; C 0.108 -1.958 2.746; O 1.013 -0.064 1.525; H 3.322 -1.337 1.597; H 2.765 -2.744 2.515; H 2.127 -2.444 0.893; H 1.696 -0.635 3.321; H 0.345 -2.703 3.506; H -0.253 -2.488 1.860; H -0.692 -1.322 3.124"}}, {"species": "ReO3H", "name": "hydridotrioxorhenium", "formula": "HO3Re", "spin": "singlet", "starts_relaxed": {"by the learned potential": 16, "by DFT, until clearly higher": 3}, "in_PBE0-D3(BJ)": {"bonds_to_the_centre": [{"ligand": "O", "count": 3, "distances_Å": {"Re–O": 1.687}, "bond_order": 1.63, "relaxed_force_constant_N_per_m": 931, "ligand's_intrinsic_charge_e": -0.57}, {"ligand": "H", "count": 1, "distances_Å": {"Re–H": 1.666}, "bond_order": 0.76, "relaxed_force_constant_N_per_m": 270, "ligand's_intrinsic_charge_e": -0.17}], "angles_degrees": {"H–Re–O": [105], "O–Re–O": [114]}, "centre's_charge_e": {"intrinsic": 1.87, "Bader": 2.65}, "dipole_moment_D": 1.54, "highest_filled_level_eV": -10.14, "orbital_gap_eV": 6.73, "zero_point_energy_kJ_per_mol": 45.8, "entropy_at_298_K_J_per_mol_K": 293, "strongest_harmonic_infrared_bands_[cm⁻¹,km/mol]": [[248, 15], [712, 3], [1035, 332], [1085, 8], [2160, 10]], "atoms_Å": "Re 0.000 0.000 0.000; O -0.093 -1.125 -1.254; O -1.448 0.819 0.286; O 0.725 -0.602 1.399; H 1.049 1.169 -0.555"}}, {"species": "Me2CO", "name": "acetone", "formula": "C3H6O", "smiles": "CC(C)=O", "spin": "singlet"}], "run_times": ["search over shapes, conformers and spins, with the learned potential OrbMol-v2, 3 runs (5 to 15 atoms): 17 to 74 s each on 4 vCPUs (AMD EPYC, Intel Xeon).", "PBE0-D3(BJ) relaxations and vibrations, in the DFT code (15 atoms): 344 s on 8 vCPUs (AMD EPYC).", "single points in four functionals, with PBE0's charges and bond orders, in the DFT code, 2 runs (15 atoms): 86 to 140 s each on 8 vCPUs (AMD EPYC).", "PBE0-D3(BJ) relaxations and vibrations, in the DFT code, 2 runs (5 to 10 atoms): 15 to 283 s each on 4 vCPUs (AMD EPYC).", "single points in four functionals, with PBE0's charges and bond orders, in the DFT code, 2 runs (5 to 10 atoms): 29 to 79 s each on 4 vCPUs (AMD EPYC).", "PBE0 single points without and with spin–orbit coupling, in the DFT code, 2 runs (15 atoms): 12 s each on 8 vCPUs (AMD EPYC).", "CCSD(T) in a triple-zeta basis, and MP2 in a quadruple-zeta one, in the DFT code, 2 runs (15 atoms): 410 to 467 s each on 16 vCPUs (AMD EPYC).", "PBE0 single points without and with spin–orbit coupling, in the DFT code, 2 runs (5 to 10 atoms): 5 to 7 s each on 4 vCPUs (AMD EPYC).", "CCSD(T) in a triple-zeta basis, and MP2 in a quadruple-zeta one, in the DFT code, 2 runs (5 to 10 atoms): 11 to 35 s each on 8 vCPUs (AMD EPYC).", "search for the saddle point, with the learned potential OrbMol-v2 (15 atoms): 174 s on 4 vCPUs (AMD EPYC).", "PBE0-D3(BJ) saddle search and vibrations, in the DFT code (15 atoms): 189 s on 8 vCPUs (AMD EPYC)."]}